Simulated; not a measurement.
{"title": "Electromigration barriers: the Si adatom on ZrSi(111)", "crystal": {"formula": "ZrSi", "structure": "CrB type", "space group": "Cmcm (63)", "r²SCAN conventional cell's edges in Å, and its angles": [3.769, 9.945, 3.76, 90.0, 90.0, 90.0]}, "face": "An ideal cut, bare and relaxed, with no search for a reconstruction or segregation. It has Si and Zr outermost. Of this plane's 2 ideal cuts it's the lowest in r²SCAN, at the exact composition. Of the 5 densest lattice planes that were compared, this has the lowest r²SCAN surface energy, as the mean of a cut's two sides. Those cuts are all between whole layers. A face with only part of its top layer wasn't among them, and can be lower.", "method": "Plane-wave PAW DFT, in a periodic slab of 64 atoms, 8.7 Å thick, with its lowest layers held, about 15 Å of vacuum and a dipole correction, at the perfect crystal's lattice at 0 K, with no spin–orbit coupling or zero-point energy. The learned potential PET-MAD proposed the starting structures, and gives none of the values. Structures and vibrations are r²SCAN's, without spin, with 0.25 eV of Gaussian smearing and k-points about 0.24 Å⁻¹ apart. Energies are single points on an interpolated mesh that is twice as fine, extrapolated from 0.15 eV of smearing to none, each with a search for lower electronic and magnetic states at 0.30 Å⁻¹. PBEsol and RPBE take those structures, scaled to their own volumes of the crystal. The smooth cutoff's middle is 360 eV in r²SCAN and 360 eV in the others. The vibrations of the saddle of hop 1 were run separately, in 3 minutes on an H100, and aren't among its listed runs.", "lab_check": "This method missed its lab check. The main method differed from 11 measured barriers of a metal's own adatom, on faces of Al, Cu, Ir, Rh and W, by 22% on average (9 too high), and gave no value for 1 more. Our limit for passing is 20%. Vacancies, formation energies and compounds' faces are unchecked.", "our_tests": "In r²SCAN, on pure metals, larger slabs moved 47 defects' easiest barriers on average by 5% of their mean size (0.29 eV at most, and 8 by over 10%), their formation energies by 10% (0.22 eV, and 22), and 39 activation energies by 4% (0.28 eV, and 7). Denser k-points moved barriers and activation energies by under 1% on average, and δD's prefactor by up to twofold. Compounds' faces weren't tested so. A search can miss a lower form or route. ", "about": "As this defect travels it carries 1 Si atom with it. A migration barrier is the highest saddle of the lowest route found on which the defect advances without end, over the lowest form that has the same atoms, which needn't lie on that route. How much it carries depends on its number too, so the activation energy adds its formation energy, with atoms taken from or given to the bulk. That is an effective energy at 300 °C, with the chemical potentials that the bulk's single defects set at the exact composition. δD is its number per area in equilibrium, with its vibrations' entropy, times its diffusion coefficient and an atom's volume, on a terrace with no steps or thermal expansion. Neither δD nor the activation energy is given where it forms for under 0.15 eV in this slab, since a face with so cheap a defect wouldn't stay as it was cut. Rates are from classical harmonic transition-state theory, with the forms in equilibrium with each other, and are poor for barriers under about 0.15 eV. All methods use r²SCAN's vibrations of all the free atoms, in which any mode under 0.7 THz counts as that, but for a saddle's unstable one. Diffusion is that of a walk on the listed hops. A hop with no prefactor of its own takes that of r²SCAN's limiting one, and a form with no vibrations of its own takes the entropy of r²SCAN's lowest. The walk's count of parallel paths can be threefold off. The temperatures stand for a working chip, an accelerated test and the hottest step in making its wiring, at zero pressure. The current's force isn't calculated here. Lengths are in Å, volumes in Å³, charges in e and moments in μB. Bader charges are rough, and are left out where the program found their basins unstable.", "search": {"about": "The potential tried the extra atom's hops, alone and in exchange with a neighbour. The defect could have at most two further misplaced atoms or empty sites, within about 5 Å, and no deeper than 1.6 Å. That width left out its displaced neighbours. A second search, from another seed, went on from the first. It sought no saddle over 7 eV. r²SCAN screened the likely hops by single points, and refined the lowest routes by climbing-image elastic bands.", "on the potential": {"forms": 6, "elastic bands": 86}, "in r²SCAN": {"single points": 12, "relaxations": 4, "elastic bands": 5}}, "supercell": [[10.635, 0.0, 0.0], [2.6714, 10.3072, 0.0], [0.0, 0.0, 24.0]], "top layers of the clean face, in r²SCAN": {"Si": {"mean Bader charge": -1.28}, "Zr": {"mean Bader charge": 1.36}}, "forms, with energies over each method's lowest": [{"form": 1, "energy, eV": {"r²SCAN": 0.0, "PBEsol": 0.0, "RPBE": 0.0}, "in r²SCAN": {"parts": [{"part": "Si adatom", "height over the top": 1.09, "straight beneath": "Si, 2.3 down", "neighbours": {"Si": "1 at 2.28, 1 at 2.65", "Zr": "1 at 2.93, 1 at 2.94, 1 at 3.06"}}], "structure": {"elements, in order": "Si12Zr12Si21Zr20", "positions": [[2.5891, 1.3737, 6.5], [5.3746, 4.7798, 7.3848], [3.9248, 3.7839, 9.0714], [3.9248, 6.5273, 6.5], [6.7103, 9.9334, 7.3848], [5.2605, 8.9375, 9.0714], [7.9066, 1.3737, 6.5], [10.6921, 4.7798, 7.3848], [9.2423, 3.7839, 9.0714], [9.2423, 6.5273, 6.5], [12.0278, 9.9334, 7.3848], [10.578, 8.9375, 9.0714], [2.6322, 4.1124, 6.6727], [5.3314, 2.0411, 7.2121], [2.6322, 1.369, 9.2442], [3.9679, 9.266, 6.6727], [6.6671, 7.1947, 7.2121], [3.9679, 6.5226, 9.2442], [7.9497, 4.1124, 6.6727], [10.6489, 2.0411, 7.2121], [7.9497, 1.369, 9.2442], [9.2854, 9.266, 6.6727], [11.9846, 7.1947, 7.2121], [9.2854, 6.5226, 9.2442], [5.3795, 2.0386, 9.9538], [3.9087, 1.0332, 11.6329], [1.3736, 4.4373, 12.5853], [5.2763, 3.387, 14.0078], [1.3905, 1.6512, 15.1794], [6.7159, 7.1921, 9.9562], [5.2548, 6.2076, 11.6405], [2.6918, 9.5869, 12.5322], [6.6241, 8.597, 14.4365], [2.7503, 6.8116, 15.1731], [10.7012, 2.0358, 9.9506], [9.2483, 1.0384, 11.6346], [6.7455, 4.4515, 12.4723], [10.5997, 3.4815, 14.4893], [6.6932, 1.6822, 15.2291], [12.0318, 7.19, 9.9588], [10.5784, 6.1948, 11.6431], [8.0122, 9.5965, 12.535], [11.9354, 8.6235, 14.4586], [8.124, 6.8146, 15.1589], [5.3483, 3.7113, 16.2656], [1.356, 4.4526, 9.803], [3.9346, 3.7905, 11.7845], [1.3343, 1.7096, 12.3702], [3.9893, 1.0515, 14.354], [2.6973, 9.6038, 9.7894], [5.2994, 8.9298, 11.8447], [2.6715, 6.8642, 12.3745], [5.3509, 6.1218, 14.3813], [4.006, 9.2868, 14.8245], [6.6756, 4.4495, 9.7714], [9.3155, 3.7751, 11.8459], [6.6749, 1.6938, 12.3525], [9.3051, 1.0521, 14.3371], [7.9037, 4.139, 14.8693], [8.0128, 9.6039, 9.7907], [10.6212, 8.936, 11.8458], [8.0067, 6.8799, 12.373], [10.6723, 6.2108, 14.3427], [9.3124, 9.293, 14.8438], [2.779, 4.0945, 14.9123]]}}}, {"form": 2, "energy, eV": {"r²SCAN": 0.56, "PBEsol": 0.6, "RPBE": 0.48}, "in r²SCAN": {"parts": [{"part": "Si adatom", "height over the top": 1.44, "straight beneath": "no atom", "neighbours": {"Si": "1 at 2.33", "Zr": "1 at 2.66, 1 at 2.72"}}]}}, {"form": 3, "energy, eV": {"r²SCAN": 0.71, "PBEsol": 0.68, "RPBE": 0.6}, "in r²SCAN": {"parts": [{"part": "Si adatom", "height over the top": 1.3, "straight beneath": "no atom", "neighbours": {"Si": "1 at 2.56, 1 at 2.89", "Zr": "2 at 2.62"}}]}}], "hops, with energies likewise": [{"hop": 1, "from form": 2, "to form": 1, "moves": ["Si goes 3.65 Å"], "saddle, eV": {"r²SCAN": 0.72, "PBEsol": 0.72, "RPBE": 0.62}, "r²SCAN Vineyard prefactor from form 1, THz": 3.3}, {"hop": 2, "from form": 3, "to form": 1, "moves": ["Si goes 1.91 Å"], "saddle, eV": {"r²SCAN": 0.73, "PBEsol": 0.67, "RPBE": 0.62}}, {"hop": 3, "from form": 1, "to form": 2, "moves": ["Si goes 2.82 Å"], "saddle, eV": {"r²SCAN": 0.89, "PBEsol": 0.81, "RPBE": 0.76}, "r²SCAN Vineyard prefactor from form 1, THz": 5.3}], "directions": {"along [1-10]": {"note": "In r²SCAN the lowest routes run no nearer than 75° to this direction, and count by their component. To go straight that way takes a higher hop.", "the hops in one period of r²SCAN's route, each in some orientation and sense": [3, 1], "limiting hop": {"r²SCAN": 3, "PBEsol": 3, "RPBE": 3}, "migration barrier, eV": {"r²SCAN": 0.89, "PBEsol": 0.81, "RPBE": 0.76, "spread": "0.13 eV, or 16% of their mean size"}, "activation energy, with its formation, eV": {"r²SCAN": 1.34, "PBEsol": 1.18, "RPBE": 1.15, "spread": "0.19 eV, or 16% of their mean size"}, "rates": {"r²SCAN unstable mode, i THz": 4.4, "r²SCAN Vineyard prefactor from form 1, in the fixed cell, THz": 5.3, "log10 of the passages over one such saddle each way, per second, over the number of defects in the lowest form": {"100 °C": {"r²SCAN": 0.7, "PBEsol": 1.7, "RPBE": 2.5, "spread": 1.8}, "300 °C": {"r²SCAN": 4.9, "PBEsol": 5.6, "RPBE": 6.0, "spread": 1.1}, "400 °C": {"r²SCAN": 6.1, "PBEsol": 6.6, "RPBE": 7.0, "spread": 0.9}}}, "log10 of the defect's own diffusion coefficient at 300 °C, in cm²/s": {"r²SCAN": -10.9, "PBEsol": -10.3, "RPBE": -9.7}, "log10 of δD, in cm³/s": {"100 °C": {"r²SCAN": -28.8, "PBEsol": -26.6, "RPBE": -26.2, "spread": 2.6}, "300 °C": {"r²SCAN": -22.5, "PBEsol": -21.1, "RPBE": -20.8, "spread": 1.7}, "400 °C": {"r²SCAN": -20.7, "PBEsol": -19.6, "RPBE": -19.3, "spread": 1.4}}, "limiting saddle, in r²SCAN": {"moving atoms": [{"element": "Si", "off the straight line": 0.22, "neighbours": {"Si": "1 at 2.56, 1 at 3.02, 1 at 3.07", "Zr": "1 at 2.66, 1 at 2.68"}, "Bader charge": -0.48}], "structure": {"elements, in order": "Si12Zr12Si21Zr20", "positions": [[2.5891, 1.3737, 6.5], [5.3746, 4.7798, 7.3848], [3.9248, 3.7839, 9.0714], [3.9248, 6.5273, 6.5], [6.7103, 9.9334, 7.3848], [5.2605, 8.9375, 9.0714], [7.9066, 1.3737, 6.5], [10.6921, 4.7798, 7.3848], [9.2423, 3.7839, 9.0714], [9.2423, 6.5273, 6.5], [12.0278, 9.9334, 7.3848], [10.578, 8.9375, 9.0714], [2.6322, 4.1124, 6.6727], [5.3314, 2.0411, 7.2121], [2.6322, 1.369, 9.2442], [3.9679, 9.266, 6.6727], [6.6671, 7.1947, 7.2121], [3.9679, 6.5226, 9.2442], [7.9497, 4.1124, 6.6727], [10.6489, 2.0411, 7.2121], [7.9497, 1.369, 9.2442], [9.2854, 9.266, 6.6727], [11.9846, 7.1947, 7.2121], [9.2854, 6.5226, 9.2442], [5.3799, 2.0388, 9.9537], [3.915, 1.0319, 11.6202], [1.3705, 4.4409, 12.5387], [5.2832, 3.4594, 14.3578], [1.4482, 1.6703, 15.2107], [6.715, 7.1916, 9.9502], [5.2505, 6.192, 11.6331], [2.6993, 9.604, 12.534], [6.6174, 8.575, 14.4138], [2.7475, 6.8594, 15.1849], [10.6977, 2.0391, 9.9555], [9.2325, 1.0503, 11.6426], [6.6907, 4.4415, 12.4993], [10.6119, 3.4757, 14.4591], [6.7305, 1.6743, 15.2108], [12.0358, 7.1927, 9.9517], [10.5775, 6.196, 11.6311], [8.0296, 9.578, 12.5043], [11.9322, 8.6361, 14.4422], [8.0801, 6.7981, 15.1781], [4.1217, 2.5463, 16.4489], [1.361, 4.4515, 9.7899], [3.9719, 3.7659, 11.8422], [1.3383, 1.7177, 12.3806], [4.0118, 0.9843, 14.3048], [2.6979, 9.6074, 9.7916], [5.2971, 8.9256, 11.8321], [2.6749, 6.8761, 12.3734], [5.3327, 6.1807, 14.3278], [4.0137, 9.3114, 14.8357], [6.6805, 4.45, 9.778], [9.2906, 3.7841, 11.8393], [6.6501, 1.715, 12.3855], [9.325, 1.0563, 14.3518], [7.9716, 4.1346, 14.817], [8.0151, 9.6005, 9.7792], [10.631, 8.9352, 11.8391], [7.9946, 6.855, 12.3646], [10.6493, 6.2161, 14.3245], [9.3087, 9.2846, 14.8251], [2.6834, 4.1802, 14.8831]]}}}, "across [1-10]": {"note": "In r²SCAN the lowest routes run no nearer than 15° to this direction, and count by their component. To go straight that way takes a higher hop.", "the hops in one period of r²SCAN's route, each in some orientation and sense": [3, 1], "limiting hop": {"r²SCAN": 3, "PBEsol": 3, "RPBE": 3}, "energies and rates": "the same as along [1-10]", "log10 of the defect's own diffusion coefficient at 300 °C, in cm²/s": {"r²SCAN": -9.7, "PBEsol": -9.1, "RPBE": -8.6}, "log10 of δD, in cm³/s": {"100 °C": {"r²SCAN": -27.6, "PBEsol": -25.5, "RPBE": -25.0, "spread": 2.6}, "300 °C": {"r²SCAN": -21.3, "PBEsol": -20.0, "RPBE": -19.6, "spread": 1.7}, "400 °C": {"r²SCAN": -19.6, "PBEsol": -18.4, "RPBE": -18.1, "spread": 1.5}}}}, "for reference, copper's adatom on (111), calculated alike": {"migration barrier, eV": {"r²SCAN": 0.05, "PBEsol": 0.05, "RPBE": 0.05}, "activation energy, with its formation, eV": {"r²SCAN": 0.94, "PBEsol": 0.99, "RPBE": 0.75}}, "run_times": ["r²SCAN relaxation of the crystal, and its stresses in each functional, in the DFT code (4 atoms): 122 s on 16 vCPUs (AMD EPYC).", "r²SCAN relaxation of the clean face in the DFT code (16 atoms): 19 s on 16 vCPUs (Intel Xeon).", "r²SCAN relaxation, 5 runs (64 to 65 atoms): 8 to 13 s each on one H100.", "r²SCAN single point, with a search for lower electronic states, in the DFT code, 7 runs (64 to 65 atoms): 17 to 28 s each on one H100.", "PBEsol single point, with a search for lower electronic states, in the DFT code, 7 runs (64 to 65 atoms): 14 to 22 s each on one H100.", "RPBE single point, with a search for lower electronic states, in the DFT code, 7 runs (64 to 65 atoms): 15 to 21 s each on one H100.", "r²SCAN vibrations in the DFT code (64 atoms): 47 s on one H100.", "search for forms and paths on a learned potential, 2 runs (65 atoms): 601 to 625 s each on 16 vCPUs (AMD EPYC).", "r²SCAN single points on proposed structures in the DFT code, 3 runs (65 atoms): 11 to 24 s each on one H100.", "r²SCAN climbing-image elastic band in the DFT code, 5 runs (65 atoms): 17 to 32 s each on one H100.", "r²SCAN vibrations, for some of the atoms, in the DFT code, 6 runs (65 atoms): 49 to 69 s each on one H100."]}